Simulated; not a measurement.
{"formula": "MnCu5Au6", "space_group": "P2/m", "property": "orbital make-up of the electronic states", "method": {"name": "r²SCAN, with Löwdin's projections of the states", "program": "our DFT code", "known_error": "In our tests on 61 crystals, our DFT code and VASP agreed within 0.05 eV on a centre and 1 point on a share nine times in ten, but another choice of orbitals often changes a share by 10 to 60% of itself, and typically moves a centre by 0.1 eV, or by 0.3 for an early metal's d and 0.7 for a metal's p."}, "notes": ["Our DFT code projects the states on free atoms' orbitals, made orthogonal by Löwdin's method, and our own script averages over energy, so counts and shares are approximate.", "A shell's centre is the mean energy of the middle 80% of its filled states, over all its element's atoms, and its marks are the means around their 10% and 90% points. Its count includes its share of the bonds, so a formally empty shell has one too.", "Energies are from the Fermi level, and states are counted down to −12 eV. A shell may have gaps between its marks, so its centre is a mean and needn't be a level. Weight in a distant band can pull a mark far out, and the centre too.", "Densities of states are of both spins, and are converged to about 5%, except beside narrow peaks and in dips. Those at the Fermi level are averaged over about 0.1 eV, so beside a steep edge they take in its tail.", "These states are calculated without spin–orbit coupling, which would split Au 5d.", "The remaining notes are on the crystal's structure and ground state.", "r²SCAN can give a metal moments that are too large, or that the real one lacks, and can choose the wrong order."], "caution": "Some of these results are doubtful; see the notes after them.", "structure": {"cell": {"a": 4.582, "b": 5.809, "c": 6.742, "beta": 96.74}, "sites": [["Mn", "1a", 0, 0, 0], ["Cu", "1b", 0, 0.5, 0], ["Cu", "2m", 0.3309, 0, 0.6678], ["Cu", "2n", 0.3286, 0.5, 0.6717], ["Au", "2j", 0.5, 0.2529, 0], ["Au", "4o", 0.1729, 0.2521, 0.338]], "relaxed_in": "r²SCAN", "starting_structure": "a calculated one from the Alexandria database"}, "values": {"filled_shells": {"Mn 3d": {"electrons_per_atom": 5.5, "centre_eV": -3.54, "lower_mark_eV": -5.9, "upper_mark_eV": -1.8}, "Cu 3d": {"electrons_per_atom": 9.8, "centre_eV": -2.53, "lower_mark_eV": -4.4, "upper_mark_eV": -1.8}, "Au 5d": {"electrons_per_atom": 9.7, "centre_eV": -4.94, "lower_mark_eV": -6.6, "upper_mark_eV": -2.5}}, "states_at_the_fermi_level_per_eV_per_atom": 0.3, "mean_states_per_eV_per_atom_in_ranges_from_the_fermi_level": {"−1.5 to 0 eV": 0.33, "−0.3 to 0 eV": 0.31, "0 to 0.3 eV": 0.3, "0 to 1.5 eV": 0.32}, "shares_at_the_fermi_level_percent": {"Au 5d": 15, "Cu 3d": 13, "Mn 3d": 9, "the rest": 63}, "states_at_the_fermi_level_per_eV_per_atom_of_its_element": {"Mn 3d": 0.33, "Cu 3d": 0.092, "Au 5d": 0.088}}, "ground_state": {"method": "r²SCAN", "program": "our DFT code", "energy_above_hull_meV_per_atom": 19, "magnetic_order": "antiferromagnetic"}, "notes_on_the_results": {"notes": ["Within 1.5 eV of the Fermi level the density of states, per eV and atom and averaged over about 0.1 eV, is highest (0.48) at the lower end of that range. Within 1.5 eV of the Fermi level it is lowest (0.27) at −0.90 eV.", "The rest of the states lies in shells that aren't named, such as most elements' outer s, or in no orbital, as between the atoms. At the Fermi level it is so large that the named shells are a poor description. Most metals' empty p shells aren't projected on, so their neighbours' counts and shares take in part of that weight."]}, "run_times": {"this_property": ["Our DFT code, r²SCAN single point with density of states (24 atoms, 6×6×6 k-mesh, 10×10×10 k-mesh for the density of states, spin-polarised): 4.8 min on 16 vCPUs (AMD EPYC)."]}}